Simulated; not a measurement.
{"formula": "SbPO4", "space_group": "P2_1/m", "property": "point defect", "of": {"defect": "Yb on Sb's site"}, "method": {"name": "r²SCAN+rVV10 supercell at one k-point, searched from several starting structures in PBEsol, corrected for its size, and set against HSE06's band edges", "program": "VASP 6.6.1, with our DFT code for the band edges and the permittivity, and pydefect 0.10.1 for the correction", "known_error": "Levels of a 4f shell weren't checked against measurement, but in r²SCAN Eu's lay 1.1 and 2.9 eV nearer the valence band, in two crystals, than an empirical model of spectra puts them; formation energies were 0.5 eV off for Schottky and Frenkel pairs, nearly all in halides, and a like calculation of neutral oxygen vacancies was 0.8 eV off."}, "notes": ["Charges from +1 to −1 were calculated, in a supercell of 48 atoms whose images lie 9.5 Å apart. There, at one mean-value k-point, away from Γ, VASP relaxed nine defect structures with PBEsol, and then, with r²SCAN+rVV10, the best at each charge that the defect held. A relaxation stops, often at its first step in the second functional, once it is predicted to gain under 4 meV more in the first or 8 meV in the second, and that gain is counted. One that runs out of steps may have up to 50 meV left. The size correction (after Kumagai and Oba) uses a static permittivity of 6 to 33 by axis.", "Each charge's spin was chosen at a k-point that splits degenerate levels, and in PBEsol unless another came close there, so a higher one may be the true one. Only the nearest neighbours are listed, so longer bonds may be left out.", "The remaining notes are on the crystal's structure and ground state.", "The gap in r²SCAN+rVV10 is typically 20 to 30% too narrow, by our tests."], "caution": "Some of these results are doubtful; see the notes after them.", "structure": {"cell": {"a": 4.728, "b": 6.761, "c": 5.069, "beta": 94.91}, "sites": [["Sb", "2e", 0.2044, 0.25, 0.1733], ["P", "2e", 0.7227, 0.25, 0.6083], ["O", "2e", 0.3948, 0.25, 0.5523], ["O", "2e", 0.8277, 0.25, 0.3251], ["O", "4f", 0.1758, 0.5698, 0.2301]], "relaxed_in": "r²SCAN+rVV10", "starting_structure": "a calculated one from the Materials Project"}, "values": {"stable_charges": null, "transition_levels": null, "formation_energy_with_fermi_level_at_valence_band_top_eV": null, "formation_energy_with_fermi_level_in_mid_gap_eV": null}, "ground_state": {"method": "r²SCAN+rVV10", "program": "our DFT code", "energy_above_hull_meV_per_atom": 0, "magnetic_order": "none"}, "notes_on_the_results": {"notes": ["The band edges are HSE06's, by our DFT code, 5.5 eV apart. Aligned by the mean electrostatic potential, HSE06's valence-band top lies 0.52 eV below r²SCAN+rVV10's, and its conduction-band bottom 0.38 eV above r²SCAN+rVV10's, whose gap is 4.56 eV with the supercell's settings. These values leave out spin–orbit coupling, which narrows the ground state's gap by 0.03 eV. Unless it is said below, a deep level stays put while those edges move, so its depth changes by that edge's shift.", "The defect's levels aren't settled, since at a charge of +1 and 0 a run didn't finish or didn't settle.", "The study goes on without counting those runs of the defect, so none of the numbers below is settled. As the Fermi level rises through the gap, the defect's charge goes from +1 to 0, then −1. (+1/0) lies 0.49 eV above the valence-band top and 4.97 eV below the conduction-band bottom. (0/−1) lies 3.56 eV above the valence-band top and 1.90 eV below the conduction-band bottom. But one of the defect's orbitals is on the border between those that move with their band edge and those that don't, which leaves its donor level (between 4.97 and 5.46 eV below the conduction-band bottom) unsettled. A missing state could only deepen the acceptor level.", "At a charge of −1, it has 6 O at 2.24 to 2.56 Å, where Sb had 4 O at 2.00 to 2.19 Å, and lies 0.3 Å off the site. At a charge of 0, with one unpaired electron and 93% of the atoms' spin on one Yb, it has 6 O at 2.10 to 2.50 Å, where Sb had 4 O at 2.00 to 2.19 Å, and lies 0.3 Å off the site. At a charge of +1, with two unpaired electrons and 51% of the atoms' spin on one Yb, it has 6 O at 2.13 to 2.43 Å, where Sb had 4 O at 2.00 to 2.19 Å, and lies 0.4 Å off the site.", "Formation energy, not settled: 1.11 eV with the Fermi level in mid-gap (0.61 eV at the valence-band top and −0.79 eV at the conduction-band bottom), under the conditions of growth that favour the defect most, with chemical potentials, counted from the elements at 0 K, of −8.77 eV for Yb and −2.29 eV for Sb, in equilibrium with solid YbPO₄ from the Materials Project. Where the energy is below zero, the defect would form until it had moved the Fermi level.", "At a charge of −1 the defect can capture a hole from the valence-band top, which frees 3.56 eV. Its luminescence isn't settled, since its levels aren't, so these numbers are only for information. The atoms then move, by 2.4 amu^½ Å in mass-weighted distance, and give 0.65 eV to phonons, so the emission peaks at 2.91 eV. Of that relaxation, 0.40 eV is the correction for the cell's size, mostly for the ions' polarisation beyond it. The motion and its forces are only those within the cell. By the forces that set off that motion, the phonons' mean energy is 60 meV, and so the Huang–Rhys factor is 11. That makes the band 0.47 eV wide at half its height in the cold, and 0.51 eV at 300 K. The two states' parabolas cross 3.3 eV up, which is the classical barrier to capture without light. Any error in HSE06's gap passes into these energies.", "At a charge of +1 and 0 at least one starting structure didn't settle, or rearranged the whole cell, and is left out. Where Yb has a partly filled d or f shell, its levels are less sure, since r²SCAN misplaces such a shell. Spin–orbit coupling is left out, though it is strong in the f shell of Yb."]}, "run_times": {"this_property": ["Our DFT code, r²SCAN single point, 2 runs (12 atoms): 7 s (60 k-points) and 16 s (240 k-points) on 4 vCPUs (AMD EPYC).", "Our DFT code, r²SCAN single point with band energies (12 atoms, 60 k-points, bands at 128 k-points): 8 s on 16 vCPUs (AMD EPYC).", "Our DFT code, r²SCAN single point with band energies, 2 runs (12 atoms): 8 s (108 k-points, bands at 4 k-points) and 10 s (60 k-points, bands at 29 k-points) on 4 vCPUs (AMD EPYC).", "Our DFT code, HSE06 single point with band energies (12 atoms, 45 k-points, bands at 6 k-points): 54 s on 16 vCPUs (AMD EPYC).", "Our DFT code, r²SCAN DFPT Γ-point phonons, permittivity and Born charges with their ground state (12 atoms, 60 k-points, further k-points of its own for the field's response): 22 s on 16 vCPUs (AMD EPYC).", "pydefect, finite-size charge corrections, 9 runs: 2 to 3 s each on 4 vCPUs, summing to 20 s.", "Its runs, timed or not, include those on the perfect crystal, and any on an element, but not those behind its hull of competing phases."]}}